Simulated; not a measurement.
{"formula": "CoPd12Sn3", "space_group": "P4/mmm", "property": "relaxed structure and formation energy", "method": {"name": "r²SCAN", "program": "dft", "known_error": "On magnetic metals in our tests, it missed measured formation enthalpies by 0.08 eV per atom and volumes by 2% on average. Its competing phases and elements may have used any of our builds. Put on one zero, their energies agreed within 0.13 meV per atom in nine of ten, but about one magnetic run in fifty ended in another state."}, "notes": ["A learned potential took the relaxation's first steps, and DFT finished it. No distortion of lower symmetry was looked for, except any that an order of spins or orbitals brings, so the crystal may be unstable against one.", "The values with spin–orbit coupling rest on a further run, with no atom moved and the spins started along c. All the others leave it out.", "The hull is built from a list of measured and predicted phases of these elements, in the same method. Most of those were relaxed by a learned potential and then loosely by DFT, which in a few left the potential's cell as it was.", "In our tests the cohesive energies of 22 transition metals missed by 0.4 eV per atom on average, and a compound carries its elements' errors in proportion.", "The states at the Fermi level are averaged over about 0.1 eV.", "A label such as Pd1 counts that element's sites, in the structure's order.", "Our list of phases has no other structure of this formula, so none was compared.", "r²SCAN puts the magnetic metals Cr, Fe and Co too low in energy beside many of their compounds, so one that has been made can seem unstable, most of all where that element is among its competing phases. In our tests, the formation energies of CoSb, Co₂P, Zr₂Co, HfCo₂, FeGe, FeSi and Cr₃Si lay about 0.1 to 0.2 eV per atom above measured ones, but those of Pt's alloys with Cr or Fe (CrPt₃, FePt, FePt₃ and Fe₃Pt) lay about as far below. r²SCAN puts grey tin, the reference for Sn, about 0.1 eV per atom too far below white tin, the metal (against the real difference in Mehl et al., arXiv:2010.07168). So a metal's formation energy can be about 0.1 eV too high for each Sn atom, as our fit to measured intermetallics also finds, with a wide scatter. That changes its energy above the hull only where elemental Sn is a competing phase.", "r²SCAN can give a metal moments that are too large, or that the real one lacks, and can choose the wrong order."], "caution": "Some of these results are doubtful; see the notes after them.", "values": {"formation_energy_eV_per_atom": -0.359, "energy_above_hull_meV_per_atom": 27, "cohesive_energy_eV_per_atom": 4.34, "band_gap_eV": 0.0, "states_at_fermi_level_per_eV_per_atom": 0.46, "unenhanced_sommerfeld_coefficient_mJ_per_K2_per_mol_of_atoms": 1.08, "density_g_per_cm3": 11.26, "volume_Å3_per_atom": 15.59, "magnetic_order": "ferromagnetic", "kind_of_order_is_decided_in_this_method": false, "net_moment_μB_per_formula_unit": 3.35, "formation_energy_with_spin_orbit_eV_per_atom": -0.355, "band_gap_with_spin_orbit_eV": 0.0, "states_at_fermi_level_with_spin_orbit_per_eV_per_atom": 0.46, "dimensions_of_bonding": 3, "is_polar": false, "nearest_neighbours_Å": {"Co–Pd": 2.72, "Pd–Pd": 2.72, "Pd–Sn": 2.81}, "neighbours": {"Co": "12 Pd (8 at 2.72 and 4 at 2.81 Å) [cuboctahedron]", "Pd1": "8 Pd at 2.72 Å and 4 Co at 2.81 Å [cuboctahedron]", "Pd2 and Pd3": "4 Sn at 2.81 Å and 8 Pd at 2.82 to 2.84 Å [cuboctahedron]", "Pd4": "2 Co at 2.72 Å, 8 Pd (2 at 2.72, 4 at 2.81 and 2 at 2.84 Å) and 2 Sn at 2.82 Å [cuboctahedron]", "Pd5": "8 Pd (4 at 2.81, 2 at 2.82 and 2 at 2.83 Å) and 4 Sn (2 at 2.83 and 2 at 2.84 Å) [cuboctahedron]", "Sn1 and Sn2": "12 Pd at 2.81 to 2.84 Å [cuboctahedron]"}, "shortest_distances_of_other_pairs_Å": {"Co–Sn": 3.86, "Co–Co": 3.97, "Sn–Sn": 3.97}, "lowest_mixture_of_other_formulas": [{"formula": "Pd5Sn", "space_group": "Cmme", "share_of_atoms": 0.562, "formation_energy_eV_per_atom": -0.353, "structure_is_by_analogy": true}, {"formula": "Pd3Sn", "space_group": "Pm-3m", "share_of_atoms": 0.375, "formation_energy_eV_per_atom": -0.5, "structure_is_from": "the Materials Project"}, {"formula": "Co", "share_of_atoms": 0.062}], "energy_above_that_mixture_meV_per_atom": 27}, "structure": {"cell": {"a": 3.971, "c": 15.818}, "sites": [["Co", "1a", 0, 0, 0], ["Pd", "1c", 0.5, 0.5, 0], ["Pd", "1d", 0.5, 0.5, 0.5], ["Pd", "2h", 0.5, 0.5, 0.2458], ["Pd", "4i", 0, 0.5, 0.1175], ["Pd", "4i", 0, 0.5, 0.3723], ["Sn", "1b", 0, 0, 0.5], ["Sn", "2g", 0, 0, 0.2438]], "relaxed_in": "r²SCAN", "before_relaxation": {"source": "a calculated one from the Alexandria database", "space_group": "P4/mmm", "cell": {"a": 4.007, "c": 15.924}, "sites": [["Co", "1a", 0, 0, 0], ["Pd", "1c", 0.5, 0.5, 0], ["Pd", "1d", 0.5, 0.5, 0.5], ["Pd", "2h", 0.5, 0.5, 0.2453], ["Pd", "4i", 0, 0.5, 0.1169], ["Pd", "4i", 0, 0.5, 0.3722], ["Sn", "1b", 0, 0, 0.5], ["Sn", "2g", 0, 0, 0.2433]]}}, "notes_on_the_results": {"notes": ["The formation energy is relative to ferromagnetic fcc Co (lower in r²SCAN than its usual form), fcc Pd (ferromagnetic in r²SCAN, unlike the real metal; the moments lower that metal by about 10 meV per Pd atom) and grey Sn.", "The magnetic order is undecided, since the lowest states are too close to rank with confidence."]}, "run_times": {"relaxation_and_ground_state": ["The learned potential PET-OMat, first guess at the structure, which DFT may not use (16 atoms): 6 s on 4 vCPUs (AMD EPYC).", "r²SCAN single point (16 atoms, 32 k-points, spin-polarised): 74 s on 4 vCPUs (Intel Xeon).", "r²SCAN relaxation (16 atoms, 196 k-points, spin-polarised, 4 steps): 28 s on 16 vCPUs (Intel Xeon).", "r²SCAN single point (16 atoms, 243 k-points, light settings): 24 s on 4 vCPUs (Intel Xeon).", "r²SCAN single point, 13 runs (spin-polarised): from 11 s (16 atoms, 256 k-points, light settings) to 4.6 min (64 atoms, 64 k-points, light settings) on 16 vCPUs, summing to 17 min.", "r²SCAN single point with band energies (16 atoms, 1,152 k-points, bands at 111 k-points, spin-polarised): 1.7 min on 16 vCPUs (Intel Xeon).", "r²SCAN single point with density of states (16 atoms, 98 k-points, 784-point k-mesh for the density of states, spin-polarised): 42 s on 16 vCPUs (Intel Xeon).", "r²SCAN+SOC single point with density of states (16 atoms, 98 k-points, 784-point k-mesh for the density of states): 2.1 min on 16 vCPUs (Intel Xeon).", "Together these used 6.0 vCPU-hours."]}}